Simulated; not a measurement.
{"title": "SiH₂I₂(g) → SiH₂I* + I*, at an adatom and the nearest rest atom (bare Ge and bare Ge) on Ge(111)-2×2 with adatoms", "sort": "dissociative adsorption", "process": "epitaxy on Ge from the vapour, or its doping, pretreatment or contamination", "equation": "SiH₂I₂(g) → SiH₂I* + I*", "surface": "Ge(111)-2×2 with adatoms: one adatom over a second-layer atom (the T4 site) and one rest atom in each 2×2 unit, as a model of the clean face's larger reconstruction. It is clean. The site is an adatom and the nearest rest atom (Ge and Ge), which are bare. In the equation, * marks a group on the surface.", "molecules": ["diiodosilane"], "series": [{"series": "dissociative adsorption, as the reaction changes (crystal: Ge; face: (111)-2×2 with adatoms; cover of the other sites: none; at an adatom and the nearest rest atom (bare Ge and bare Ge))", "what_changes": "the reaction", "here": "SiH₂I₂(g) → SiH₂I* + I*"}, {"series": "dissociative adsorption, as the crystal changes (reaction: SiH₂I₂(g) → SiH₂I* + I*; face: (111)-2×2 with adatoms; cover of the other sites: none; site: an adatom and the nearest rest atom)", "what_changes": "the crystal", "here": "Ge, at an adatom and the nearest rest atom (bare Ge and bare Ge)"}], "method": {"slab": "The slab has 8 atomic layers, and was built at the bulk's r²SCAN+rVV10 lattice constants. Its lowest two layers are held, as is the underside's ending of H. The top's reconstruction and cover were chosen, and weren't tested against others. For this record DFT relaxed all but the 36 held atoms of the slab's 111 (Ge₉₉H₁₂), in a periodic cell of 13.86 by 13.86 Å at 60° (1.66 nm²) that is 30 Å high.", "dft": "Plane-wave PAW DFT in our DFT code, with a cutoff of 510 eV (around which the plane waves fade out), a 2×2 mesh of k-points shifted from Γ by 0.5 and 0.5 of a step, Gaussian smearing of 0.02 eV and a dipole correction. Each gas is one molecule in a box, at the same cutoff. Structures were converged on r²SCAN+rVV10's own forces, to 0.03 eV/Å unless a doubt says otherwise, by our optimiser, in which a learned potential only chooses the next point. Each energy is then a single point with a search for lower electronic states, magnetic ones included. The values in HSE06-D3(BJ), rev-vdW-DF2 and RPBE are such single points on r²SCAN+rVV10's structures, and not those methods' own minima or saddles. RPBE has no dispersion term, so can put a state that dispersion binds, as it does a large adsorbed molecule, far too high.", "search": "Paths were searched with the potential PET-MAD (PET-MAD-S 1.6, learned from r²SCAN without spin), with D3(BJ) added. From 4 choices of reacting atoms it relaxed 136 poses with the bonds half made, tried to climb from 17 of them to saddles, and drove the bonds from 10 other starts, and found 6 paths, repeats included. The choices were of these sorts: SiH₂I goes to the Ge adatom and I to the Ge rest atom; SiH₂I goes to the Ge rest atom and I to the Ge adatom. 3 of the lowest paths were then tried in DFT. The record gives one that runs downhill from the gas if there is one, and otherwise the lowest, preferring those without side reactions. Each saddle has a negative curvature in DFT, and was followed down on both sides. A lower path, or another reaction altogether, may exist. Any barrier between the gas and the path's start wasn't searched for in DFT.", "zero_point_terms": "They are harmonic, from the vibrations of 14 atoms at and around the reacting bonds, with all the others held. Each is for r²SCAN+rVV10's own states, and needn't suit a method whose value is between others.", "warnings": "The optimiser's points go through the program's interface for dynamics, which can warn of a trajectory's energy whenever the search jumps to an unrelated structure. A real change of electronic state at a given structure shows against its single point, and is then listed as a doubt."}, "known_errors": ["This sort of step missed our check against measurements. Against 3 measured activation energies of hydrides' and HCl's sticking on Si(001) and Ge(001), with zero-point terms added and the lowest of our mechanisms for each, r²SCAN+rVV10 was off by 0.33 eV on average (98% of their mean size), and too low in each. On the same structures the error was 0.26 eV (77%) in HSE06-D3(BJ), 0.21 eV (62%) in rev-vdW-DF2, 0.19 eV (57%) in RPBE. An apparent activation energy of sticking is only a rough measure of the saddle's energy from the gas.", "In 94 random steps of this kind, a second search with two to four times the tries found a path more than 0.1 eV lower, or one with no barrier, in 6, where barriers averaged 1.0 eV. Six slower ones hadn't ended, and neither search can find a mechanism that wasn't among its routes.", "On our structures, mostly of non-metals, VASP's single points repeated 133 of r²SCAN+rVV10's barriers to 0.008 eV on average (1% of their mean size), and 159 reaction energies to 0.012 eV (1%). A finer k-mesh moved such values by under 0.01 eV on average (under 1%), and by 0.17 eV at most.", "Energies are electronic ones, extrapolated to no smearing, with no zero-point, thermal or entropy terms and no spin–orbit coupling. They hold for this slab and coverage, and the slab's size wasn't varied for this case."], "reacting_bonds": {"site_and_mechanism": "SiH₂I goes to the Ge rest atom and I to the Ge adatom", "bonds_to_form": ["Si112–Ge3", "I113–Ge110"], "bonds_to_break": ["Si112–I113"]}, "outcome": "One saddle was found on the path.", "values": [{"quantity": "barrier", "definition": "The energy of the saddle less that of the path's start.", "eV": {"r²SCAN+rVV10": 0.18, "HSE06-D3(BJ)": 0.18, "rev-vdW-DF2": 0.2, "RPBE": 0.15}, "agreement": "The slab's 3 methods with dispersion span 0.02 eV, or 11% of r²SCAN+rVV10's value.", "zero_point_term_to_add_eV": {"r²SCAN+rVV10": -0.01}}, {"quantity": "saddle's energy from the gas", "definition": "The energy of the saddle less that of the reactants apart. It's negative where the saddle lies below the gas's level.", "eV": {"r²SCAN+rVV10": -0.37, "HSE06-D3(BJ)": -0.64, "rev-vdW-DF2": -0.32, "RPBE": 0.35}, "agreement": "The slab's 3 methods with dispersion agree on the sign, and span 0.32 eV, or 86% of r²SCAN+rVV10's value. RPBE, without dispersion, has the opposite sign to r²SCAN+rVV10.", "zero_point_term_to_add_eV": {"r²SCAN+rVV10": 0.0}}, {"quantity": "reverse barrier", "definition": "The energy of the saddle less that of the path's end.", "eV": {"r²SCAN+rVV10": 1.25, "HSE06-D3(BJ)": 1.32, "rev-vdW-DF2": 1.03, "RPBE": 1.05}, "agreement": "The slab's 3 methods with dispersion span 0.29 eV, or 23% of r²SCAN+rVV10's value.", "zero_point_term_to_add_eV": {"r²SCAN+rVV10": -0.02}}, {"quantity": "largest rise", "definition": "Each method's own largest rise from one state to a later one, between the reactants and the products, among the states that it calculated. In r²SCAN+rVV10 it's from the path's start to the saddle.", "eV": {"r²SCAN+rVV10": 0.18, "HSE06-D3(BJ)": 0.18, "rev-vdW-DF2": 0.2, "RPBE": 0.35}, "agreement": "The slab's 3 methods with dispersion span 0.02 eV, or 11% of r²SCAN+rVV10's value.", "zero_point_term_to_add_eV": {"r²SCAN+rVV10": -0.01}}, {"quantity": "adsorption energy", "definition": "The energy of the path's start less that of the reactants apart. It's negative where the gas binds, before it reacts. Only places near the reacting sites were searched.", "eV": {"r²SCAN+rVV10": -0.55, "HSE06-D3(BJ)": -0.82, "rev-vdW-DF2": -0.52, "RPBE": 0.2}, "agreement": "The slab's 3 methods with dispersion agree on the sign, and span 0.30 eV, or 55% of r²SCAN+rVV10's value. RPBE, without dispersion, has the opposite sign to r²SCAN+rVV10.", "zero_point_term_to_add_eV": {"r²SCAN+rVV10": 0.0}}, {"quantity": "reaction energy", "definition": "The energy of the path's end less that of the reactants apart. It's negative where the step releases energy. The product is the minimum in which this path ends, and may not be the lowest.", "eV": {"r²SCAN+rVV10": -1.61, "HSE06-D3(BJ)": -1.97, "rev-vdW-DF2": -1.35, "RPBE": -0.7}, "agreement": "The slab's 3 methods with dispersion agree on the sign, and span 0.62 eV, or 39% of r²SCAN+rVV10's value. RPBE, without dispersion, has the same sign as r²SCAN+rVV10.", "zero_point_term_to_add_eV": {"r²SCAN+rVV10": 0.01}}], "rate_constants": {"about": "log₁₀ of rates in s⁻¹ over one saddle at one site, by harmonic transition-state theory. Each takes its method's energies, and r²SCAN+rVV10's quantum vibrations of the atoms that the zero-point terms cover, with those under 50 cm⁻¹ raised to that. The spread is that of the methods with dispersion. It isn't the whole error, since tunnelling, other paths, anharmonic motion and the other atoms' entropy are left out. None is given where a barrier is too low for the theory, or from a molecule that the method binds by under 3kT. They haven't been checked against measurements, and aren't rates of growth or etching.", "tables": [{"of": "From the gas over the saddle. It's for a free site and an ideal gas at 1 Torr, and holds while adsorbed molecules mostly desorb again. None is given where they would mostly fill the site.", "rates": [{"celsius": 300, "log10_per_second": {"r²SCAN+rVV10": 2.7, "HSE06-D3(BJ)": null, "rev-vdW-DF2": 2.3, "RPBE": -3.6}}, {"celsius": 400, "log10_per_second": {"r²SCAN+rVV10": 2.4, "HSE06-D3(BJ)": null, "rev-vdW-DF2": 2.0, "RPBE": -3.0}}, {"celsius": 500, "log10_per_second": {"r²SCAN+rVV10": 2.1, "HSE06-D3(BJ)": 3.9, "rev-vdW-DF2": 1.8, "RPBE": -2.6}, "spread_in_decades": 2.1}]}, {"of": "From the path's start over the saddle. The molecule can desorb instead, so this doesn't rank gases by how readily they react.", "rates": [{"celsius": 300, "log10_per_second": {"r²SCAN+rVV10": 10.3, "HSE06-D3(BJ)": 10.3, "rev-vdW-DF2": 10.1, "RPBE": null}, "spread_in_decades": 0.2}, {"celsius": 400, "log10_per_second": {"r²SCAN+rVV10": 10.5, "HSE06-D3(BJ)": 10.6, "rev-vdW-DF2": 10.4, "RPBE": null}, "spread_in_decades": 0.2}, {"celsius": 500, "log10_per_second": {"r²SCAN+rVV10": 10.7, "HSE06-D3(BJ)": 10.7, "rev-vdW-DF2": 10.6, "RPBE": null}, "spread_in_decades": 0.1}]}, {"of": "Backwards from the path's end over the saddle.", "rates": [{"celsius": 300, "log10_per_second": {"r²SCAN+rVV10": 1.7, "HSE06-D3(BJ)": 1.0, "rev-vdW-DF2": 3.6, "RPBE": 3.4}, "spread_in_decades": 2.6}, {"celsius": 400, "log10_per_second": {"r²SCAN+rVV10": 3.3, "HSE06-D3(BJ)": 2.8, "rev-vdW-DF2": 5.0, "RPBE": 4.8}, "spread_in_decades": 2.2}, {"celsius": 500, "log10_per_second": {"r²SCAN+rVV10": 4.5, "HSE06-D3(BJ)": 4.0, "rev-vdW-DF2": 6.0, "RPBE": 5.8}, "spread_in_decades": 2.0}]}]}, "states": {"about": "All of these are r²SCAN+rVV10's, unless a key names another method. An atom's number is its place in the cell, and a bonded neighbour is any atom within about 1.3 times the sum of the covalent radii, which at a saddle can be a mere contact. Energies count from the surface before the step, with any arriving gas far away. An imaginary wavenumber is from DFT's curvature along a direction that the optimiser's model gave, so its size is a lower limit. Stiff vibrations are the harmonic ones above 1300 cm⁻¹, of the atoms around the reacting bonds alone. Bader's charges are left out where their basins were doubtful, and on a slab with covalent bonds between like atoms, where their signs can mislead. Löwdin's are on another scale, and are too positive by the electrons that their orbitals miss, as their mean shows. A slab's gap and edges are those of the whole thin slab at its k-points, surface states and underside included, so they aren't the material's own. Those points omit Γ, so they can overstate even the slab's gap, and serve only to compare states. Where a molecule has no bound empty level, its LUMO is a state of its box. The dipole is the whole cell's, and is positive where its positive end is on top.", "in_order": [{"state": "the surface before the step", "is": "a minimum", "bonded_neighbours_Å": {"Ge3": "Ge14 2.48, Ge17 2.48, Ge15 2.48", "Ge110": "Ge16 2.59, Ge2 2.62, Ge4 2.63, Ge6 2.63"}, "loewdin_charges_e": {"Ge3": -0.09, "Ge110": 0.11, "mean of all atoms": 0.03}, "gap_eV": {"r²SCAN+rVV10": 0.6, "HSE06-D3(BJ)": 0.87}, "band_edges_from_the_vacuum_eV": {"r²SCAN+rVV10": {"highest_filled": -4.81, "lowest_empty": -4.21}, "HSE06-D3(BJ)": {"highest_filled": -4.88, "lowest_empty": -4.01}}, "dipole_e_Å": -0.26}, {"state": "the arriving gas", "is": "a molecule of SiH₂I₂", "lengths_Å": {"Si112–I113": 2.44}, "stiff_vibrations_per_cm": [2246, 2263], "bonded_neighbours_Å": {"Si112": "H115 1.48, H116 1.48, I113 2.44, I114 2.44", "I113": "Si112 2.44"}, "loewdin_charges_e": {"Si112": 0.59, "I113": -0.1, "mean of all atoms": 0.06}, "homo_lumo_gap_eV": {"r²SCAN+rVV10": 4.9, "HSE06-D3(BJ)": 5.47}}, {"state": "the path's start", "is": "a minimum", "energy_eV": -0.55, "lengths_Å": {"Si112–Ge3": 4.38, "I113–Ge110": 5.4, "Si112–I113": 2.44}, "stiff_vibrations_per_cm": [2208, 2252], "bonded_neighbours_Å": {"Ge3": "Ge14 2.48, Ge15 2.48, Ge17 2.48", "Ge110": "Ge16 2.59, Ge2 2.63, Ge4 2.63, Ge6 2.63", "Si112": "H116 1.48, H115 1.48, I113 2.44, I114 2.45", "I113": "Si112 2.44"}, "loewdin_charges_e": {"Ge3": -0.12, "Ge110": 0.1, "Si112": 0.57, "I113": -0.04, "mean of all atoms": 0.03}, "gap_eV": {"r²SCAN+rVV10": 0.59, "HSE06-D3(BJ)": 0.87}, "dipole_e_Å": -0.13}, {"state": "the saddle", "is": "a saddle", "energy_eV": -0.37, "lengths_Å": {"Si112–Ge3": 2.98, "I113–Ge110": 3.31, "Si112–I113": 2.55}, "angles_deg": {"I113–Si112–Ge3": 155, "Si112–I113–Ge110": 75}, "imaginary_wavenumber_per_cm": 38, "stiff_vibrations_per_cm": [2187, 2264], "bonded_neighbours_Å": {"Ge3": "Ge15 2.45, Ge14 2.47, Ge17 2.48, Si112 2.98", "Ge110": "Ge4 2.63, Ge2 2.64, Ge16 2.65, Ge6 2.65", "Si112": "H116 1.47, H115 1.47, I114 2.44, I113 2.55, Ge3 2.98", "I113": "Si112 2.55"}, "loewdin_charges_e": {"Ge3": -0.12, "Ge110": 0.1, "Si112": 0.53, "I113": -0.09, "mean of all atoms": 0.03}, "gap_eV": {"r²SCAN+rVV10": 0.58, "HSE06-D3(BJ)": 0.85}, "dipole_e_Å": -0.4}, {"state": "the path's end", "is": "a minimum", "energy_eV": -1.61, "lengths_Å": {"Si112–Ge3": 2.38, "I113–Ge110": 2.58, "Si112–I113": 4.64}, "stiff_vibrations_per_cm": [2200, 2220], "bonded_neighbours_Å": {"Ge3": "Si112 2.38, Ge14 2.43, Ge15 2.43, Ge17 2.43", "Ge110": "I113 2.58, Ge2 2.61, Ge6 2.62, Ge4 2.64, Ge16 2.86", "Si112": "H115 1.48, H116 1.48, Ge3 2.38, I114 2.47", "I113": "Ge110 2.58"}, "loewdin_charges_e": {"Ge3": -0.03, "Ge110": 0.14, "Si112": 0.46, "I113": -0.13, "mean of all atoms": 0.03}, "gap_eV": {"r²SCAN+rVV10": 0.55, "HSE06-D3(BJ)": 0.82}, "dipole_e_Å": -0.55}]}, "structures": {"about": "Positions in Å of the reacting groups and the atoms that hold them, with the vacuum along +z. The slab is periodic in its plane, so two bonded atoms may be printed a cell apart. The minima and saddles are r²SCAN+rVV10's.", "the path's start": "Ge2 9.29 0.10 18.03; Ge3 5.77 1.99 18.74; Ge4 12.59 2.01 18.03; Ge6 9.28 3.92 18.05; Ge14 6.85 0.14 17.50; Ge15 3.63 2.01 17.50; Ge16 10.38 2.02 16.87; Ge17 6.84 3.86 17.50; Ge110 10.39 2.00 19.46; Si112 6.64 4.86 21.94; I113 8.17 6.61 21.19; I114 4.57 5.79 22.86; H115 6.29 4.01 20.77; H116 7.29 4.09 23.02", "the saddle": "Ge2 9.30 0.12 18.07; Ge3 5.72 2.00 18.62; Ge4 12.60 2.00 18.04; Ge6 9.31 3.90 18.03; Ge14 6.86 0.13 17.49; Ge15 3.56 2.01 17.47; Ge16 10.40 2.00 16.87; Ge17 6.85 3.88 17.48; Ge110 10.43 2.02 19.52; Si112 7.22 2.02 21.20; I113 9.32 1.95 22.64; I114 5.59 3.42 22.34; H115 7.86 2.69 20.05; H116 6.84 0.60 21.13", "the path's end": "Ge2 9.36 0.17 18.10; Ge3 5.77 2.00 18.21; Ge4 12.49 2.00 18.11; Ge6 9.36 3.84 18.12; Ge14 6.95 0.01 17.45; Ge15 3.46 2.01 17.46; Ge16 10.39 2.01 16.82; Ge17 6.95 3.99 17.45; Ge110 10.37 1.99 19.68; Si112 5.89 1.99 20.59; I113 10.22 1.91 22.25; I114 3.61 2.02 21.55; H115 6.60 3.18 21.10; H116 6.55 0.75 21.08"}, "run_times": ["relaxations with the learned potential PET-MAD and D3(BJ) (111 atoms): 57 s on 8 vCPUs (AMD EPYC).", "search for the step's paths with the learned potential PET-MAD and D3(BJ) (116 atoms): 2,620 s on 16 vCPUs (Intel Xeon).", "r²SCAN+rVV10 relaxation in our DFT code, with the learned potential PET-MAD choosing the steps, 4 runs (111 to 116 atoms): 97 to 700 s each on 16 vCPUs (AMD EPYC, Intel Xeon).", "r²SCAN+rVV10 single point in our DFT code, with a search for lower electronic states, 7 runs (111 to 116 atoms): 331 to 892 s each on 16 vCPUs (AMD EPYC, Intel Xeon).", "r²SCAN+rVV10 relaxation of a molecule in our DFT code, with the learned potential PET-MAD choosing the steps (5 atoms): 22 s on 8 vCPUs (AMD EPYC).", "r²SCAN+rVV10 single point of a molecule in our DFT code, with a search for lower electronic states (5 atoms): 25 s on 8 vCPUs (AMD EPYC).", "r²SCAN+rVV10 search for saddles and their ends in our DFT code, with the learned potential PET-MAD choosing the steps (116 atoms): 4,489 s on 16 vCPUs (Intel Xeon).", "rev-vdW-DF2 single point of a molecule in our DFT code, with a search for lower electronic states (5 atoms): 13 s on 8 vCPUs (AMD EPYC).", "RPBE single point of a molecule in our DFT code, with a search for lower electronic states (5 atoms): 8 s on 8 vCPUs (AMD EPYC).", "HSE06-D3(BJ) single point of a molecule in our DFT code, with a search for lower electronic states (5 atoms): 17 s on 8 vCPUs (AMD EPYC).", "rev-vdW-DF2 single point in our DFT code, with a search for lower electronic states (111 atoms): 1,041 s on 16 vCPUs (Intel Xeon).", "RPBE single point in our DFT code, with a search for lower electronic states (111 atoms): 260 s on 16 vCPUs (AMD EPYC).", "HSE06-D3(BJ) single point in our DFT code, with a search for lower electronic states (111 atoms): 1,882 s on 32 vCPUs (Intel Xeon).", "rev-vdW-DF2 single points on 3 structures in our DFT code, with a search for lower electronic states (116 atoms): 3,875 s on 16 vCPUs (Intel Xeon).", "RPBE single points on 3 structures in our DFT code, with a search for lower electronic states (116 atoms): 2,457 s on 16 vCPUs (Intel Xeon).", "HSE06-D3(BJ) single points on 3 structures in our DFT code, with a search for lower electronic states (116 atoms): 135 s on one H100.", "r²SCAN+rVV10 force constants by finite differences in our DFT code, 4 runs (111 to 116 atoms): 1,346 to 6,361 s each on 16 vCPUs (AMD EPYC, Intel Xeon).", "r²SCAN+rVV10 force constants by finite differences in our DFT code (5 atoms): 101 s on 8 vCPUs (AMD EPYC)."]}